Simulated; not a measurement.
{"formula": "Ti3RhGa2", "space_group": "P4/mmm", "property": "optical response and colour of a metal", "method": {"name": "r²SCAN", "program": "dft", "known_error": "In our tests on 21 metals, its reflectance near 633 nm missed the measured one by 4 percentage points in the median, but by 19 to 28 in copper, TiN and AuAl₂, and in an earlier test by 38 in VN."}, "notes": ["The spectrum is that of independent particles, without local fields or spin–orbit coupling. The free electrons' damping isn't calculated, but taken as 0.1 eV. The transitions between bands are smeared by 0.1 eV, and their lifetimes, which would smooth peaks and dips, are left out.", "A reflectance is a flat surface's at normal incidence, and the colour is that of its mirror reflection in daylight. They and ε are means over polarisations. The film is free-standing and has that mean ε, and the sunlight is AM1.5G. The sphere is far smaller than the wavelength, and a value for a range is a mean over photon energy.", "These are the figures of the magnetic order that is given, and can change much with that order. The plasma energy and colour can be far off if the moments are false. Its magnetic order, with its orbitals, has less symmetry than the structure, and so adds to any difference between polarisations. Domains, or warmth, would average that part out.", "The lowest plasmon is taken as the first energy at which ε₁ rises through zero with an ε₂ under 2, or under 5 if that zero is sharp. The strongest peak of energy loss can lie far higher. Over 8 eV ε₁ often grazes zero, so the plasmon can be many eV wide, and another zero could have counted. Its energy hasn't been tested against measurement."], "caution": "The crystal's structure or ground state is in some doubt; see the notes after the results.", "values": {"unscreened_plasma_energy_of_free_electrons_eV": 3.36, "polarisation_of_plasmon_and_onset": "none, as they are those of the mean ε", "lowest_plasmon_eV": 14.43, "interband_onset_eV": null, "reflectance_percent": {"450 nm": 50, "550 nm": 51, "633 nm": 54, "650 nm": 55}, "permittivity_at_633_nm": {"ε1": 3.1, "ε2": 23}, "interband_ε2": {"0.5 eV": 36, "0.75 eV": 40, "1 eV": 38, "1.25 eV": 34, "1.5 eV": 28, "2 eV": 22, "3 eV": 18, "5 eV": 14}, "colour_CIELAB": {"L*": 77, "a*": 2, "b*": 2, "C*": 2}, "sunlight_absorbed_by_an_opaque_piece_percent": 44, "daylight_through_a_10_nm_film_percent": 21, "width_of_hyperbolic_range_eV": null, "absorption_of_a_small_sphere_in_water_um2_per_um3": {"400 to 700 nm": 12, "700 to 1350 nm": 4.5}, "mean_interband_ε2_from_800_to_2500_nm": 36}, "structure": {"cell": {"a": 2.848, "c": 11.352}, "sites": [["Ti", "1a", 0, 0, 0], ["Ti", "2g", 0, 0, 0.3453], ["Rh", "1d", 0.5, 0.5, 0.5], ["Ga", "2h", 0.5, 0.5, 0.1714]], "relaxed_in": "r²SCAN", "starting_structure": "a calculated one from the Alexandria database"}, "ground_state": {"method": "r²SCAN", "program": "dft", "energy_above_hull_meV_per_atom": 69, "magnetic_order": "antiferromagnetic", "kind_of_order_is_decided_in_this_method": false}, "notes_on_the_results": {"notes": ["The free electrons' plasma energy is 3.36 eV (3.3 across c and 3.5 along c). The mean ε₁ first rises through zero at 0.54 eV, but with an ε₂ of 44 that is too damped to count as a plasmon. The lowest zero that is sharp, or has little loss, is the plasmon at 14.43 eV.", "Up to 8 eV, the mean ε₂ of the transitions between bands has a local peak of 15 at 5.1 eV. It is already over 1 at 0.3 eV, the lowest energy that is looked at, so no onset is given. A clear window, in which it stays under 1 just above the plasmon, is looked for only where the plasmon lies under 5 eV.", "At 633 nm, by axis, ε is 5.0 + 26i across c and −0.80 + 18i along c. Depending on the polarisation, it reflects 55% across c and 53% along c, a contrast of 2 points.", "The absorption of a small sphere of it in water has no strong, clear peak between 0.5 and 5 eV, but rises to 35 μm² per μm³ by 5 eV. The sphere's plasmon needs ε₁ near −3.5 and a small ε₂.", "From 2.69 eV to 4.14 eV, ε₁ is negative for one polarisation and positive for another, and that is the widest of several such stretches. But to count as hyperbolic it has to be larger in size than ε₂ in both, and no such range is 0.05 eV wide. Within that stretch it comes nearest at 3.60 eV, where ε is −3.0 + 15i across c and 6.7 + 18i along c.", "The order of its spins splits polarisations that the structure makes alike, so its contrast between polarisations and any hyperbolic range may owe something to that order, and aren't given as values.", "The remaining notes are on the crystal's structure and ground state.", "The magnetic order is undecided, since the lowest states are too close to rank with confidence. DFT often gives a metal weak moments that the real one lacks, so this one's may not be real.", "In its magnetic order, a distortion strains the crystal by up to 0.2%, which is averaged out in the structure that is given."]}, "run_times": {"this_property": ["r²SCAN single point with independent-particle optics (12 atoms, 432 k-points, 216-point k-mesh for the optics, 177 bands, k·p interpolation between the k-points, spin-polarised): 2.4 min on 16 vCPUs (AMD EPYC)."]}}